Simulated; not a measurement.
{"material": "P6₃/mmc Pm(0001) on Fm-3m NbN(100)", "family": "joints between two conductors", "design": {"substrate": "NbN", "film": "Pm", "fit": 1}, "method": "One abrupt interface between two stoichiometric slabs in vacuum, at 0 K, with the film strained to the substrate. Indices are on the axes of each space group's standard setting. Each crystal was relaxed beforehand in r²SCAN+rVV10 in VASP. The learned potential PET-MAD ranked its faces and endings, and with D3 chose the arrangement, and but for magnetic metals and some other magnets set the film's thinning and inner displacements and each slab's far face, which DFT holds as they are. r²SCAN+rVV10 in our DFT code (PAW, 480 eV, dipole correction) relaxed up to 6 Å on each side of the interface, and the same atoms of each slab alone, for up to three pairs of endings. The values are those of the pair with the highest work of separation less the cost of its two cuts, which is the potential's less what the bare slabs gain in DFT.", "check_against_measurements": {"summary": "The works were compared with published values for 30 pairs. The 6 pairs of solid elements, whose values rest on estimated surface energies, were 0.27 J/m² off (root mean square), but the 24 of a metal on a carbide, nitride or boride, mostly measured as liquid drops and then raised by 28% (the median by which the solid metals' calculated surface energies exceed their liquids' measured surface tensions), were 1.3 J/m² too high on average, and their differences hardly beat predicting none (1.15 against 1.26 J/m²). The work functions of 41 faces, nearly all of elements, were 0.31 eV off, and 0.11 eV too low on average. Works between other compounds, and the distance, are unchecked. About a fifth of the library was added after this comparison: most of its magnets, ordered alloys and semimetals, every crystal of over 24 atoms, and those with Pr, Nd or a noble gas.", "properties": {"work of separation": {"bar": "missed, with an error in a change of 1.18 J/m², against a bar of 0.45 and 1.44 for predicting no change", "least_change_taken_as_resolved": "1.45 J/m²"}, "contact potential": {"bar": "missed, with an error in a change of 0.41 eV, against a bar of 0.30 and 0.82 for predicting no change", "least_change_taken_as_resolved": "0.45 eV"}}}, "warnings": ["The 4f electrons of Pm are held in the core, as for a trivalent atom, by pslibrary's PAW files with an added f projector that was set by agreement with VASP.", "Nothing tests how far the two crystals would react in time, or whether this interface could be grown. Other faces, endings or oxygen contents can give very different values."], "caution": "Some of these results are doubtful; see the notes after them.", "substrate": {"formula": "NbN", "space_group": "Fm-3m", "lattice_lengths_A": [4.404, 4.404, 4.404], "face": "(100)", "cells_in_the_ending": 1, "outer_planes_before_relaxing": "NbN, NbN at 2.2 Å", "on_the_relaxed_bare_face": "each element's outermost atom lies at a depth of 0.0 Å for N and 0.3 Å for Nb", "bare_work_function_eV": 3.14}, "film": {"formula": "Pm", "space_group": "P6_3/mmc", "lattice_lengths_A": [3.66, 3.66, 11.747], "face": "(0001)", "cells_in_the_ending": 1, "outer_planes_before_relaxing": "Pm, Pm at 2.9 Å", "note": "The lattice lengths are the unstrained crystal's, and the bare levels the strained film's.", "bare_work_function_eV": 3.34}, "fit": "5 cells of Pm(0001) on 6 of NbN(100), with [1-100] along [011], in 58.2 Å² and 92 atoms; the film is strained by +2.1% and −1.8% in the plane and −0.1% along its normal", "values": {"work_of_separation_J_per_m2": 2.43, "shortest_distance_across_A": 2.42, "contact_potential_eV": 0.2}, "standard_errors": {}, "definitions": {"work_of_separation_J_per_m2": "The energy to part the interface into two relaxed slabs, with the film still strained.", "shortest_distance_across_A": "The shortest distance between an atom of the substrate and one of the film.", "contact_potential_eV": "The film's work function less the substrate's, on the bare faces that join."}, "search": ["the learned potential PET-MAD, with D3's dispersion, relaxed 32 placings, and has a work of separation of 2.22 J/m² for this one", "NbN ends, before relaxing and in one cell of its face, in NbN, NbN at 2.2 Å", "Pm ends, before relaxing and in one cell of its face, in Pm, Pm at 2.9 Å", "the potential has no spin, and was given La in place of Pm"], "other_endings": [], "bonding": "shortest distance across 2.42 Å (Pm–N, the film's atom first); contacts within 1.17 times their covalent radii and 0.7 Å of both atoms' shortest: Pm–N 8.6 per nm² at 2.42–2.50 Å, Pm–Nb 6.9 per nm² at 3.13–3.17 Å", "structure": {"cell_A": [[-6.229, 0.0, 0.0], [-3.114, -9.343, 0.0], [0.0, 0.0, 35.84]], "symbols": "Nb N Nb N Nb N Nb N Nb N Nb N Nb N Nb N Nb N Nb N Nb N Nb N Nb N Nb N Nb N Nb N Nb N Nb N Nb N Nb N Nb N Nb N Nb N Nb N Nb N Nb N Nb N Nb N Nb N Nb N Nb N Nb N Nb N Nb N Nb N Nb N Pm Pm Pm Pm Pm Pm Pm Pm Pm Pm Pm Pm Pm Pm Pm Pm Pm Pm Pm Pm", "substrate_atoms": 72, "positions_from_the_learned_potential_A": [[-4.67, -4.67, 6.87], [-6.22, -6.23, 6.59], [-6.23, -6.23, 8.79], [-4.67, -4.67, 8.98], [-4.67, -4.67, 11.14], [-6.23, -6.23, 11.14], [-5.97, -6.29, 13.24], [-4.42, -4.74, 13.42], [-4.46, -4.73, 15.68], [-6.01, -6.28, 15.45], [-6.03, -6.38, 17.67], [-4.53, -4.82, 17.91], [-4.67, -1.56, 6.87], [-6.22, -3.11, 6.59], [-6.23, -3.11, 8.79], [-4.67, -1.56, 8.98], [-4.67, -1.56, 11.14], [-6.23, -3.11, 11.14], [-6.15, -3.35, 13.24], [-4.6, -1.8, 13.41], [-4.61, -1.74, 15.67], [-6.16, -3.31, 15.45], [-6.02, -3.25, 17.67], [-4.5, -1.66, 17.86], [-7.78, -4.67, 6.87], [-3.11, -6.23, 6.59], [-3.11, -6.23, 8.79], [-7.78, -4.67, 8.98], [-7.79, -4.67, 11.14], [-3.11, -6.23, 11.14], [-3.04, -6.47, 13.24], [-7.71, -4.91, 13.41], [-7.72, -4.86, 15.66], [-3.04, -6.44, 15.46], [-3.0, -6.34, 17.66], [-7.62, -4.81, 17.92], [-1.55, -1.56, 6.87], [-3.11, -3.11, 6.59], [-3.11, -3.11, 8.79], [-1.56, -1.56, 8.98], [-1.56, -1.56, 11.14], [-3.11, -3.11, 11.14], [-2.85, -3.18, 13.24], [-1.31, -1.62, 13.41], [-1.34, -1.61, 15.68], [-2.9, -3.16, 15.46], [-3.01, -3.29, 17.66], [-1.41, -1.76, 17.86], [-4.67, -7.79, 6.87], [-6.22, -9.34, 6.59], [-6.23, -9.34, 8.79], [-4.67, -7.78, 8.98], [-4.67, -7.79, 11.14], [-3.11, 0.0, 11.14], [-3.04, -0.24, 13.24], [-4.59, -8.02, 13.42], [-4.6, -7.99, 15.68], [-3.05, -0.2, 15.48], [-2.92, -0.12, 17.7], [-4.5, -7.93, 17.89], [-7.78, -7.79, 6.87], [-9.34, -9.34, 6.59], [-9.34, -9.34, 8.79], [-7.78, -7.78, 8.98], [-7.79, -7.79, 11.14], [-9.34, -9.34, 11.14], [-5.97, -0.06, 13.24], [-7.53, -7.85, 13.41], [-7.57, -7.83, 15.68], [-6.01, -0.04, 15.48], [-6.09, -0.16, 17.7], [-7.64, -7.89, 17.86], [-8.93, -8.46, 29.25], [-6.83, -8.46, 26.45], [-3.15, -0.93, 23.32], [-4.49, -8.11, 20.46], [-2.7, -0.99, 29.25], [-0.6, -0.99, 26.45], [-6.18, -3.06, 23.74], [-4.5, -1.5, 20.43], [-2.7, -4.73, 29.25], [-6.83, -4.73, 26.45], [-6.19, -6.65, 23.74], [-4.61, -4.82, 20.43], [-5.81, -2.86, 29.25], [-3.71, -2.86, 26.45], [-3.14, -4.83, 23.23], [-1.39, -2.51, 20.34], [-5.81, -6.59, 29.25], [-3.71, -6.6, 26.45], [-3.13, -8.75, 23.31], [-7.62, -7.14, 20.34]], "relaxed_positions_A": [[-4.67, -4.67, 6.87], [-6.22, -6.23, 6.59], [-6.23, -6.23, 8.79], [-4.67, -4.67, 8.98], [-4.67, -4.67, 11.14], [-6.23, -6.23, 11.14], [-6.05, -6.25, 13.25], [-4.67, -4.56, 13.44], [-4.64, -4.65, 15.66], [-6.23, -6.19, 15.48], [-6.11, -6.17, 17.64], [-4.67, -4.67, 18.12], [-4.67, -1.56, 6.87], [-6.22, -3.11, 6.59], [-6.23, -3.11, 8.79], [-4.67, -1.56, 8.98], [-4.67, -1.56, 11.14], [-6.23, -3.11, 11.14], [-6.38, -3.13, 13.26], [-4.66, -1.72, 13.37], [-4.76, -1.53, 15.6], [-6.21, -3.15, 15.49], [-6.16, -3.21, 17.64], [-4.64, -1.55, 17.85], [-7.78, -4.67, 6.87], [-3.11, -6.23, 6.59], [-3.11, -6.23, 8.79], [-7.78, -4.67, 8.98], [-7.79, -4.67, 11.14], [-3.11, -6.23, 11.14], [-3.27, -6.24, 13.28], [-7.77, -4.83, 13.38], [-7.79, -4.67, 15.63], [-3.11, -6.29, 15.5], [-3.18, -6.13, 17.64], [-7.78, -4.68, 17.96], [-1.55, -1.56, 6.87], [-3.11, -3.11, 6.59], [-3.11, -3.11, 8.79], [-1.56, -1.56, 8.98], [-1.56, -1.56, 11.14], [-3.11, -3.11, 11.14], [-2.95, -3.15, 13.28], [-1.57, -1.44, 13.37], [-1.43, -1.53, 15.62], [-3.09, -3.05, 15.5], [-3.19, -3.21, 17.65], [-1.54, -1.64, 17.81], [-4.67, -7.79, 6.87], [-6.22, -9.34, 6.59], [-6.23, -9.34, 8.79], [-4.67, -7.78, 8.98], [-4.67, -7.79, 11.14], [-3.11, 0.0, 11.14], [-3.28, -0.01, 13.27], [-4.66, -7.94, 13.38], [-4.79, -7.83, 15.6], [-3.11, -0.15, 15.47], [-3.11, 0.06, 17.62], [-4.63, -7.8, 17.86], [-7.78, -7.79, 6.87], [-9.34, -9.34, 6.59], [-9.34, -9.34, 8.79], [-7.78, -7.78, 8.98], [-7.79, -7.79, 11.14], [-9.34, -9.34, 11.14], [-6.07, -0.03, 13.27], [-7.79, -7.66, 13.37], [-7.68, -7.81, 15.61], [-6.22, 0.13, 15.48], [-6.2, -0.04, 17.62], [-7.77, -7.69, 17.81], [-8.83, -8.39, 29.12], [-6.73, -8.39, 26.32], [-2.63, -0.84, 23.36], [-4.62, -8.11, 20.33], [-2.6, -0.91, 29.12], [-0.5, -0.91, 26.32], [-5.72, -2.79, 23.45], [-4.62, -1.21, 20.32], [-2.6, -4.65, 29.12], [-6.73, -4.65, 26.32], [-5.73, -6.49, 23.45], [-4.71, -4.67, 20.53], [-5.71, -2.78, 29.12], [-3.61, -2.78, 26.32], [-2.55, -4.64, 23.33], [-1.52, -2.35, 20.2], [-5.71, -6.52, 29.12], [-3.61, -6.52, 26.32], [-2.64, -8.44, 23.37], [-7.74, -6.96, 20.2]], "largest_force_eV_per_A": 0.045}, "notes_on_the_results": {"warnings": ["The joined cell has rearranged, moving an atom of Pm in Pm by 1.9 Å, and another search could end elsewhere.", "Alone, the slab of Pm has rearranged, moving an atom of Pm by 1.7 Å, much as in the joined cell. Its bare levels are that slab's, and the work is measured against it."]}, "run_times": ["structure search with the learned potential PET-MAD and D3 (92 atoms): 110 s on 16 vCPUs (AMD EPYC).", "r²SCAN+rVV10 relaxation of a slab in our DFT code, 4 runs (72 to 92 atoms): 152 to 742 s each on 16 vCPUs (Intel Xeon).", "r²SCAN+rVV10 single point of a slab in our DFT code, 3 runs (20 to 92 atoms): 44 to 236 s each on 16 vCPUs (Intel Xeon).", "r²SCAN+rVV10 relaxation of a slab in our DFT code (20 atoms): 358 s on 16 vCPUs (Intel Xeon)."]}